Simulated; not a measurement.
{"formula": "NaPdUSe3", "space_group": "Cmcm", "property": "orbital make-up of the electronic states", "method": {"name": "r²SCAN, with Löwdin's projections of the states", "program": "our DFT code", "known_error": "In our tests on 61 crystals, our DFT code and VASP agreed within 0.05 eV on a centre and 1 point on a share nine times in ten, but another choice of orbitals often changes a share by 10 to 60% of itself, and typically moves a centre by 0.1 eV, or by 0.3 for an early metal's d and 0.7 for a metal's p."}, "notes": ["Our DFT code projects the states on free atoms' orbitals, made orthogonal by Löwdin's method, and our own script averages over energy, so counts and shares are approximate.", "A shell's centre is the mean energy of the middle 80% of its filled states, over all its element's atoms, and its marks are the means around their 10% and 90% points. Its count includes its share of the bonds, so a formally empty shell has one too.", "Energies are from the valence-band top, and states are counted down to −12 eV, or −17 for U 6d and Se 4p. A shell may have gaps between its marks, so its centre is a mean and needn't be a level. Weight in a distant band can pull a mark far out, and the centre too.", "In reality the 5f states of U are much changed by spin–orbit coupling and by correlation, which are left out, so their figures are only a rough guide.", "The shares of the highest filled and the lowest empty state are means over any states that are degenerate with them. Those within 0.3 eV can differ, since a flatter band nearby can outweigh that state.", "The rest of the states lies in shells that aren't named, such as most elements' outer s, or in no orbital, as between the atoms. Most metals' empty p shells aren't projected on, so their neighbours' counts and shares take in part of that weight.", "The d shell of U is wide enough to take in part of the neighbours' states, so its weight in the filled states can be too high.", "These states are calculated without spin–orbit coupling, which would split Se 4p.", "The remaining notes are on the crystal's structure and ground state.", "A partly filled 5f shell has several states in r²SCAN, and a calculation can end in one that is up to 0.1 eV per atom above the lowest, with another gap and another ranking of the magnetic orders.", "The ground state's moments on uranium are the spins alone, without the orbital moments that spin–orbit coupling brings. The real moments on uranium, and their order, may be quite different, or they may vanish.", "r²SCAN puts the filled 5f levels of uranium too high and the empty ones too low, so the real gap may be much wider than r²SCAN's.", "r²SCAN can choose the wrong magnetic order, or give one to a crystal that really has none."], "caution": "The crystal's structure or ground state is in some doubt; see the notes after the results.", "structure": {"cell": {"a": 4.07, "b": 13.524, "c": 10.53}, "sites": [["Na", "4c", 0, 0.2426, 0.25], ["Pd", "4c", 0, 0.5331, 0.25], ["U", "4a", 0, 0, 0], ["Se", "4c", 0, 0.9192, 0.25], ["Se", "8f", 0, 0.3618, 0.5539]], "relaxed_in": "r²SCAN", "starting_structure": "a calculated one from the Alexandria database"}, "values": {"filled_shells": {"Pd 4d": {"electrons_per_atom": 9.2, "centre_eV": -2.38, "lower_mark_eV": -4.2, "upper_mark_eV": -0.5}, "U 6d": {"electrons_per_atom": 2.6, "centre_eV": null, "lower_mark_eV": null, "upper_mark_eV": -1.0}, "U 5f": {"electrons_per_atom": 2.9, "centre_eV": -0.98, "lower_mark_eV": -2.7, "upper_mark_eV": -0.3}, "Se 4p": {"electrons_per_atom": 4.4, "centre_eV": -2.99, "lower_mark_eV": -4.5, "upper_mark_eV": -0.8}}, "shares_within_0.3_eV_of_the_valence_band_top_percent": {"Pd 4d": 37, "Se 4p": 34, "U 5f": 22, "U 6d": 5, "the rest": 3}, "shares_within_0.3_eV_of_the_conduction_band_bottom_percent": {"U 5f": 70, "Se 4p": 16, "Pd 4d": 8, "U 6d": 4, "the rest": 3}, "shares_of_the_highest_filled_state_percent": {"Pd 4d": 35, "Se 4p": 33, "U 5f": 25, "U 6d": 5, "the rest": 2}, "shares_of_the_lowest_empty_state_percent": {"U 5f": 65, "Se 4p": 13, "Pd 4d": 11, "U 6d": 8, "the rest": 3}}, "ground_state": {"method": "r²SCAN", "program": "our DFT code", "energy_above_hull_meV_per_atom": 36, "magnetic_order": "antiferromagnetic"}, "notes_on_the_results": {"notes": ["Part of U 6d lies far down, among the s bands, which pull its lower mark down to −12.8 eV, and can pull its centre too, which comes out at −4.12 eV, so neither is given as a value.", "The remaining notes are on the crystal's structure and ground state.", "The ground state's band edges weren't searched for again with spin–orbit coupling, so its gap with that may be too wide."]}, "run_times": {"this_property": ["Our DFT code, r²SCAN single point with density of states (24 atoms, 60 k-points, 336-point k-mesh for the density of states, spin-polarised): 11 min on 16 vCPUs (Intel Xeon)."]}}